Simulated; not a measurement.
{"formula": "FeB", "space_group": "Pnma", "property": "magnetic moments under pressure", "method": {"name": "r²SCAN, from cells of slightly less and more volume with the shape and atoms relaxed, at 0 K", "program": "dft", "known_error": "In our tests of r²SCAN on three strongly magnetic metals, the net moment's fall with pressure was within 12% of the measured one in two of them, but three times too small in YFe₂, and in 29 crystals whose d ln m/d ln V was 1 or more, another meta-GGA found no magnetic order in half, and typically differed by a factor of two in the rest."}, "notes": ["The remaining notes are on the crystal's structure and ground state.", "A real form can lie above another if it is made at high pressure or temperature. DFT can also misrank two forms, as r²SCAN puts rutile above anatase, and hcp Co above bcc.", "r²SCAN puts the magnetic metals Cr, Fe and Co too low in energy beside many of their compounds, so one that has been made can seem unstable, most of all where that element is among its competing phases.", "r²SCAN can give a metal moments that are too large, or that the real one lacks, and can choose the wrong order."], "caution": "The crystal's structure or ground state is in some doubt; see the notes after the results.", "values": {"log_moment_slope_with_log_volume": 1.43, "hydrostatic_bulk_modulus_GPa": 236}, "structure": {"cell": {"a": 5.488, "b": 2.926, "c": 4.05}, "sites": [["Fe", "4c", 0.1806, 0.25, 0.1207], ["B", "4c", 0.0357, 0.25, 0.6156]], "relaxed_in": "r²SCAN", "starting_structure": "a measured one from the Crystallography Open Database"}, "measured": ["The measured bulk modulus is 248 GPa, by x-ray diffraction under pressure, on a powder (Kumar et al., Journal of Physics and Chemistry of Solids, 2017).", "Crystals usually soften as they warm, so a modulus that is measured at room temperature tends to lie below the true one at 0 K."], "ground_state": {"method": "r²SCAN", "program": "dft", "energy_above_hull_meV_per_atom": 20, "magnetic_order": "antiferromagnetic"}, "notes_on_the_results": {"notes": ["With 2% less and more volume (steps of 0.02 in ln V), and the shape and atoms relaxed, in the same magnetic order, the pressure changes by +4.92 and −4.51 GPa, which is a bulk modulus of 236 GPa. Each 1% of volume changes a by 0.41%, b by 0.25% and c by 0.33%.", "The integral of the spin density's size, which is 1.14 μB per atom, changes by −2.90% when squeezed and by +2.81% when stretched, so d ln m/d ln V is 1.43.", "The remaining notes are on the crystal's structure and ground state.", "The crystal lies 20 meV per atom above another structure of this formula, one from the Materials Project in space group Cmcm.", "In its magnetic order, a distortion strains the crystal by up to 0.3% and shifts atoms by up to 0.04 Å, which is averaged out in the structure that is given."]}, "run_times": {"this_property": ["r²SCAN relaxation in a fixed cell, 9 runs (16 atoms, 648 k-points, spin-polarised): from 68 s (3 steps) to 6.2 min (5 steps) on 16 vCPUs (AMD EPYC), summing to 31 min."]}}